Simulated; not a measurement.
{"formula": "BaSm2NiO5", "space_group": "Immm", "property": "relaxed structure and formation energy", "method": {"name": "r²SCAN+U (U = 2.4 eV on Ni)", "program": "our DFT code", "known_error": "On oxides and halides with a U in our tests, it missed measured formation enthalpies by 0.03 eV per atom and volumes by 1% on average. Its competing phases and elements may have used any of our builds. Put on one zero, their energies agreed within 0.13 meV per atom in nine of ten, but about one magnetic run in fifty ended in another state."}, "notes": ["A learned potential took the relaxation's first steps, and DFT finished it. No distortion of lower symmetry was looked for, except any that an order of spins or orbitals brings, so the crystal may be unstable against one.", "The hull is built from a list of measured and predicted phases of these elements, in the same method. Most of those were relaxed by a learned potential and then loosely by DFT, which in a few left the potential's cell as it was.", "The energies of the metals with a U, and of O₂, F₂ and Cl₂, each have a shift that is fitted to measured formation enthalpies.", "A label such as O1 counts that element's sites, in the structure's order.", "The formation energy is relative to bcc Ba, rhombohedral Sm, Ni's fitted energy and O₂'s fitted energy.", "Our list of phases has no other structure of this formula, so none was compared.", "Sm is calculated as trivalent, with its 4f electrons held in the core, so their moment and levels are left out. Its PAW file is pslibrary's, regenerated with an added f projector that was set by agreement with VASP.", "Holding 4f in the core leaves false steps in formation energy from one lanthanide to the next. In our tests against measurement, and relative to La₂O₃, the sesquioxides in plain r²SCAN are bound too weakly by 0.4 eV for each Pr, 0.25 for Nd and 0.1 for Sm, and too strongly by up to 0.1 for Tb to Er and 0.2 for Tm. Gd's and Lu's, with 4f in the valence, are 0.15 and 0.2 too weak on that scale. The steps are smaller in alloys. The energy above the hull mostly cancels these steps. A frozen 4f shell overstates the lanthanides' contraction. In our r²SCAN tests against measured cells, insulators' volumes were typically 2% too large with Pr or Nd and 1 to 2% too small with Dy to Tm, against 0.5% too large with Y, La or Lu. Sm's empty 4f level may really lie below the conduction band, and narrow the gap.", "Its gap is called direct or indirect in the zone of the magnetic cell, which is twice as large as the crystal's primitive cell and folds its bands.", "In our tests on oxides of divalent Mn or Ni, the gap in r²SCAN with a U was mostly too narrow, by up to 1.8 eV.", "r²SCAN+U can choose the wrong magnetic order, or give one to a crystal that really has none."], "values": {"formation_energy_eV_per_atom": -3.068, "energy_above_hull_meV_per_atom": 0, "band_gap_eV": 2.65, "gap_is_direct": false, "least_direct_gap_eV": 2.93, "density_g_per_cm3": 7.4, "volume_Å3_per_atom": 14.39, "magnetic_order_without_4f_moments": "antiferromagnetic", "kind_of_order_is_decided_in_this_method": true, "net_moment_without_4f_moments_μB_per_formula_unit": 0.0, "dimensions_of_bonding": 3, "is_polar": false, "nearest_neighbours_Å": {"Ni–O": 1.9, "Sm–O": 2.32, "Ba–O": 2.93}, "neighbours": {"Ba": "10 O (2 at 2.93 and 8 at 2.97 Å)", "Sm": "7 O (2 at 2.32, 1 at 2.35 and 4 at 2.46 Å)", "Ni": "6 O (2 at 1.90 and 4 at 2.21 Å, the nearest two 180° apart) [NiO₆ octahedron, uneven bonds, angles 80 to 100°]", "O1": "2 Ni at 1.90 Å (180° apart), 2 Sm at 2.35 Å and 2 Ba at 2.93 Å", "O2": "1 Ni at 2.21 Å, 3 Sm (1 at 2.32 and 2 at 2.46 Å) and 2 Ba at 2.97 Å"}, "shortest_distances_of_other_pairs_Å": {"Sm–Ni": 3.02, "Ba–Ni": 3.5, "Sm–Sm": 3.67, "Ba–Sm": 3.76, "Ba–Ba": 3.81, "Ni–Ni": 3.81}, "lowest_mixture_of_other_formulas": [{"formula": "Ba5Sm8Ni4O21", "space_group": "I4/m", "share_of_atoms": 0.844, "formation_energy_eV_per_atom": -3.06, "structure_is_by_analogy": true}, {"formula": "Sm2O3", "space_group": "Ia-3", "share_of_atoms": 0.111, "formation_energy_eV_per_atom": -3.818, "structure_is_from": "the Materials Project"}, {"formula": "NiO", "space_group": "Fm-3m", "share_of_atoms": 0.044, "formation_energy_eV_per_atom": -1.234, "structure_is_from": "the Materials Project"}], "energy_above_that_mixture_meV_per_atom": -5}, "measured": ["Measured at an unlisted temperature: a = 3.806 Å, b = 5.875 Å and c = 11.560 Å (Monatshefte für Chemie 118, 741, 1987; COD 2002377). The relaxed volume is 0.2% larger. In the measured cell, the relaxed fractional coordinates put every atom within 0.02 Å of its measured place.", "Measured: volume 14.36 Å³/atom (diffraction)."], "structure": {"cell": {"a": 3.809, "b": 5.869, "c": 11.584}, "sites": [["Ba", "2a", 0, 0, 0], ["Sm", "4j", 0.5, 0, 0.2974], ["Ni", "2c", 0.5, 0.5, 0], ["O", "2d", 0.5, 0, 0.5], ["O", "8l", 0, 0.2409, 0.3538]], "relaxed_in": "r²SCAN+U (U = 2.4 eV on Ni)", "before_relaxation": {"source": "a measured one from the Crystallography Open Database", "space_group": "Immm", "cell": {"a": 3.806, "b": 5.875, "c": 11.56}, "sites": [["Ba", "2a", 0, 0, 0], ["Sm", "4j", 0.5, 0, 0.2975], ["Ni", "2c", 0.5, 0.5, 0], ["O", "2d", 0.5, 0, 0.5], ["O", "8l", 0, 0.239, 0.354]]}}, "notes_on_the_results": {"notes": ["Through its 10 O, Ba shares faces with 2 Ba, 4 Sm and 4 Ni, edges with 4 Sm, and corners with 2 Ba and 8 Sm. Through its 7 O, Sm shares faces with 2 Ba and 2 Ni, edges with 2 Ba and 6 Sm, and corners with 4 Ba, 1 Sm and 2 Ni. Through its 6 O, Ni shares faces with 4 Ba and 4 Sm, and corners with 4 Sm and 2 Ni (Ni–O–Ni 180°).", "The relaxed crystal is itself among the listed phases, one from the Materials Project, and the Materials Project or the COD lists a sample in its space group.", "Occupations of the d shells' natural orbitals, out of 1 for each spin, with U = 2.4 eV on Ni: Ni, majority 1.00 × 2, 0.99 × 3 and minority 1.00, 0.99 × 2, 0.21, 0.13."]}, "run_times": {"relaxation_and_ground_state": ["Our DFT code, r²SCAN+U single point, 10 runs: from 6 s (9 atoms, 64 k-points, light settings) to 26 s (9 atoms, 320 k-points, spin-polarised) on 4 vCPUs (AMD EPYC), summing to 2.4 min.", "Our DFT code, r²SCAN+U single point (18 atoms, 160 k-points, spin-polarised): 16 s on 16 vCPUs (AMD EPYC).", "Our DFT code, r²SCAN+U relaxation (9 atoms, 64 k-points, spin-polarised, 6 steps): 19 s on 4 vCPUs (AMD EPYC).", "Our DFT code, r²SCAN+U single point with band energies, 3 runs (18 atoms, 160 k-points, spin-polarised): from 19 s (bands at 27 k-points) to 32 s (bands at 69 k-points) on 16 vCPUs (AMD EPYC), summing to 71 s.", "Together these used 34 vCPU-minutes."]}}